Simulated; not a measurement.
{"formula": "(NH4)2CdNi(SCN)6", "space_group": "P2_1/c", "property": "band gap", "method": {"name": "HSE06, without phonons or spin–orbit coupling", "program": "dft", "known_error": "In our tests on 44 magnetic insulators of 3d metals, HSE06 missed the measured gap, mostly an edge of absorption, by 0.7 eV on average, and was usually too wide."}, "notes": ["The least direct gap is taken within one spin.", "HSE06 can open a false gap in a magnetic chalcogenide, pnictide or intermetallic compound of V, Cr, Fe, Co or Ni that is really a metal, or make a real gap far too wide: in one of our tests three times the measured one.", "Excitations within a partly filled d shell can absorb light far below this gap.", "Coordinates of k are in the reciprocal axes of the conventional cell.", "The remaining notes are on the crystal's structure and ground state.", "r²SCAN+rVV10 can choose the wrong magnetic order, or give one to a crystal that really has none."], "caution": "The crystal's structure or ground state is in some doubt; see the notes after the results.", "values": {"band_gap_eV": 4.34, "gap_type": "between opposite spins", "valence_top_at": "zone-boundary point k = (0.5, 0.5, −0.5)", "conduction_bottom_at": "Γ", "least_direct_gap_eV": 4.39, "least_direct_gap_at": "Γ"}, "structure": {"cell": {"a": 8.607, "b": 8.587, "c": 14.025, "beta": 122.24}, "sites": [["Cd", "2a", 0, 0, 0], ["Ni", "2d", 0.5, 0, 0.5], ["C", "4e", 0.1141, 0.0402, 0.2682], ["C", "4e", 0.2269, 0.6532, 0.0599], ["C", "4e", 0.4131, 0.187, 0.0871], ["N", "4e", 0.2483, 0.1439, 0.7228], ["N", "4e", 0.26, 0.0228, 0.3486], ["N", "4e", 0.3555, 0.6149, 0.0581], ["N", "4e", 0.4466, 0.2062, 0.5499], ["H", "4e", 0.1533, 0.1518, 0.6374], ["H", "4e", 0.1903, 0.0932, 0.7634], ["H", "4e", 0.2969, 0.2528, 0.7547], ["H", "4e", 0.3577, 0.0755, 0.7381], ["S", "4e", 0.0469, 0.6988, 0.066], ["S", "4e", 0.0881, 0.5736, 0.3459], ["S", "4e", 0.3653, 0.0403, 0.1428]], "relaxed_in": "r²SCAN+rVV10", "starting_structure": "a measured one from the Crystallography Open Database"}, "ground_state": {"method": "r²SCAN+rVV10", "program": "dft", "energy_above_hull_meV_per_atom": 181, "band_gap_eV": 3.12, "magnetic_order": "ferromagnetic", "kind_of_order_is_decided_in_this_method": false}, "notes_on_the_results": {"notes": ["The valence top is in the minority spin, and the conduction bottom in the other.", "The remaining notes are on the crystal's structure and ground state.", "The magnetic order is undecided, since the lowest states are too close to rank with confidence. The spins lie 8.2 Å or more apart and hardly couple, so they would be paramagnetic at all but the lowest temperatures.", "The gap depends on the order: in r²SCAN+rVV10 and on the same k-points, another state, with opposed spins and no net moment, has a gap that is 0.08 eV wider."]}, "run_times": {"this_property": ["HSE06 single point with band energies (60 atoms, 8 k-points, bands at 4 k-points, spin-polarised): 71 s on 32 vCPUs (AMD EPYC)."]}}